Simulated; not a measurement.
{"formula": "PbSe", "space_group": "Fm-3m", "property": "the optical frequencies, with the atoms that move in each", "method": {"name": "lattice dynamics at Γ, starting from the crystal as relaxed in vdW-DF-cx", "program": "VASP 6.6.1", "run_in": "vdW-DF-cx", "as_run": ["VASP calculated the vibrations at Γ from displacements in vdW-DF-cx, for the relaxed crystal."], "in_general": "The harmonic frequencies at the zone centre of the primitive cell are calculated in the ground state's own method and magnetic order, for a metal or an insulator. They leave out the longitudinal shift, anharmonicity and the rest of the zone, so they can't show that a crystal is stable. Against 15 or more crystals' measurements, r²SCAN's and HSE06's highest frequency was typically 2 or 3% off, more if soft. Our DFT code gives the force constants, or VASP the forces on displaced atoms, from which our own scripts take them. The scripts impose the crystal's symmetry and the acoustic sum rule, and find the modes."}, "notes": ["VASP calculated the vibrations at Γ from displacements in vdW-DF-cx, for the relaxed crystal."], "values": {"lowest_optical_vibration_at_Γ_in_cm⁻¹": 57, "highest_vibration_at_Γ_without_the_longitudinal_shift_in_cm⁻¹": 57}, "structure": {"cell": {"a": 6.115}, "sites": [["Pb", "4a", 0, 0, 0], ["Se", "4b", 0.5, 0.5, 0.5]], "relaxed_in": "vdW-DF-cx", "starting_structure": "a measured one from the Crystallography Open Database"}, "notes_on_the_results": {"notes": ["Optical vibrations at Γ in cm⁻¹: 57 (×3). Its kinetic energy is 72% Se and 28% Pb. In a polar crystal these are the transverse frequencies.", "Each element's frequency in cm⁻¹, if one of its atoms moved in every primitive cell, all in step, with the other atoms held, as a root mean square over sites and directions: Pb 30 and Se 48. The root mean square of all the frequencies at Γ, with the three acoustic ones as zero, is 40 cm⁻¹."]}, "run_times": {"this_calculation": ["VASP, vdW-DF-cx forces in one displaced cell for Γ phonons, 4 runs (2 atoms): from 30 s (9×9×9 k-mesh) to 55 s (14×14×14 k-mesh) on 16 vCPUs, summing to 2.9 min."]}}